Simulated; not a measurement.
{"formula": "Rb3Tm2ScTe6", "space_group": "C2/m", "property": "band gap", "method": {"name": "HSE06, without phonons or spin–orbit coupling", "program": "our DFT code", "known_error": "In our tests on six semiconductors with 4f electrons in the core, HSE06's gap was narrower than the measured one, mostly an edge of absorption, by 0.35 eV on average and by up to 0.6."}, "notes": ["Spin–orbit coupling, which is left out, may narrow this gap.", "In our tests on 257 tellurides, it took 0.2 eV off the gap in the median, and up to 0.6.", "Real 4f levels can lie within the gap, and absorb light below it.", "The gap with spin–orbit coupling isn't calculated, since our PAW files with 4f electrons in the core are only scalar-relativistic.", "Coordinates of k are in the reciprocal axes of the conventional cell.", "The remaining notes are on the crystal's structure and ground state.", "Tm is calculated as trivalent, with its 4f electrons held in the core, so their moment and levels are left out. Its PAW file is pslibrary's, regenerated with an added f projector that was set by agreement with VASP.", "Tm's empty 4f level may really lie below the conduction band, and narrow the gap."], "structure": {"cell": {"a": 7.6, "b": 13.163, "c": 8.787, "beta": 106.77}, "sites": [["Rb", "2a", 0, 0, 0], ["Rb", "4g", 0, 0.3306, 0], ["Tm", "4h", 0, 0.1664, 0.5], ["Sc", "2d", 0, 0.5, 0.5], ["Te", "4i", 0.2402, 0, 0.6973], ["Te", "8j", 0.2281, 0.3372, 0.6961]], "relaxed_in": "r²SCAN+rVV10", "starting_structure": "a calculated one from the Alexandria database"}, "values": {"band_gap_eV": 1.84, "gap_type": "indirect", "valence_top_at": "Γ", "conduction_bottom_at": "zone-boundary point k = (0, 1, 0)", "least_direct_gap_eV": 2.5, "least_direct_gap_at": "Γ", "band_gap_with_spin_orbit_eV": null}, "ground_state": {"method": "r²SCAN+rVV10", "program": "our DFT code", "energy_above_hull_meV_per_atom": 1, "band_gap_eV": 1.41, "magnetic_order_without_4f_moments": "none"}, "run_times": {"this_property": ["Our DFT code, HSE06 single point with band energies (12 atoms, 36 k-points, bands at 3 k-points): 3.7 min on 32 vCPUs (Intel Xeon)."]}}